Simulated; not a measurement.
{"formula": "CaYb(CN2)Br2", "space_group": "Cm", "property": "band gap", "method": {"name": "HSE06, without phonons or spin–orbit coupling, but for the values that name the coupling", "program": "dft", "known_error": "In our tests on two compounds of divalent ytterbium, HSE06's gap without spin–orbit coupling was 0.3 and 0.85 eV narrower than the measured one."}, "notes": ["The change that spin–orbit coupling makes to the gap is from HSE06 made self-consistent with it.", "HSE06 puts ytterbium's filled 4f levels too high, so a gap that starts from them is too narrow, and far too narrow with the coupling.", "Coordinates of k are in the reciprocal axes of the conventional cell.", "The remaining notes are on the crystal's structure and ground state.", "r²SCAN binds trivalent Yb too weakly, by about 0.6 eV for each Yb atom beyond its usual error, and divalent YbCl₂ by 0.4, in our tests against measurement.", "r²SCAN puts ytterbium's filled 4f states too high, so the real gap may be much wider than r²SCAN's."], "values": {"band_gap_eV": 3.08, "gap_type": "indirect", "valence_top_at": "zone-boundary point k = (1, 0, −0.5)", "conduction_bottom_at": "Γ", "least_direct_gap_eV": 3.14, "least_direct_gap_at": "Γ", "band_gap_with_spin_orbit_eV": 2.47, "least_direct_gap_with_spin_orbit_eV": 2.51}, "structure": {"cell": {"a": 9.566, "b": 4.043, "c": 7.303, "beta": 97.69}, "sites": [["Ca", "2a", 0, 0, 0], ["Yb", "2a", 0.3706, 0, 0.5783], ["C", "2a", 0.6852, 0, 0.7886], ["N", "2a", 0.5671, 0, 0.8374], ["N", "2a", 0.8034, 0, 0.7393], ["Br", "2a", 0.0601, 0, 0.4415], ["Br", "2a", 0.3125, 0, 0.1415]], "relaxed_in": "r²SCAN", "starting_structure": "a calculated one from the Open Quantum Materials Database"}, "ground_state": {"method": "r²SCAN", "program": "dft", "energy_above_hull_meV_per_atom": 6, "band_gap_eV": 1.11, "band_gap_with_spin_orbit_eV": 0.66, "magnetic_order": "none"}, "run_times": {"this_property": ["HSE06 single point with band energies, 2 runs (7 atoms): 24 s (30 k-points, bands at 2 k-points) and 2.2 min (108 k-points, bands at 6 k-points) on 16 vCPUs (Intel Xeon).", "HSE06+SOC single point with band energies (7 atoms, 30 k-points, bands at 2 k-points): 2.3 min on 16 vCPUs (Intel Xeon).", "Together these used 79 vCPU-minutes."]}}